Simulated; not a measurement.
{"formula": "CaGa2O4", "space_group": "Ama2", "property": "infrared spectrum", "method": {"name": "r²SCAN, from the harmonic vibrations at Γ and the Born charges", "program": "dft", "known_error": "In our tests of r²SCAN on 200 measured infrared and Raman lines of 41 crystals, half of the frequencies were within 1.6% and nine in ten within 7%, soft ones worst, but no intensity was compared with a measurement."}, "notes": ["By symmetry, the optical modes are 9A2, seen in Raman spectra alone; and 10A1 + 9B1 + 11B2, seen in both Raman and infrared spectra.", "Only a few kinds of bond are examined in naming a mode's motion, so it may also stretch others.", "The lines are at their harmonic, transverse frequencies, and a negative one is imaginary. Stability away from Γ wasn't calculated. Intensities are areas, averaged over directions and for a mole of the formula as it's written. A relative one has the largest as 100, and is null where symmetry forbids the line. Brackets give the direction of the field that is absorbed. Only the main shares of the kinetic energy are given.", "The remaining notes are on the crystal's structure and ground state.", "The gap in r²SCAN is typically 20 to 30% too narrow, by our tests."], "caution": "Some of these results are doubtful; see the notes after them.", "values": {"infrared_active_lines": 30, "strongest_line_cm-1": null, "as_calculated_for_the_unstable_structure": {"strongest_line_cm-1": 606, "its_intensity_km_per_mol": 454, "total_intensity_km_per_mol": 3961, "highest_polar_longitudinal_frequency_cm-1": 775, "lines": [{"frequency_cm-1": -52, "symmetry": "B1 (∥ a)", "relative_intensity": 9, "raman_active": true, "kinetic_energy": "O 63%, Ga 31%"}, {"frequency_cm-1": 39, "symmetry": "B2 (∥ b)", "relative_intensity": 3, "raman_active": true, "kinetic_energy": "O 91%"}, {"frequency_cm-1": 107, "symmetry": "A2", "relative_intensity": null, "raman_active": true, "kinetic_energy": "Ga 75%, O 25%"}, {"frequency_cm-1": 136, "symmetry": "B2 (∥ b)", "relative_intensity": 14, "raman_active": true, "kinetic_energy": "Ca 62%, Ga 21%, O 17%"}, {"frequency_cm-1": 142, "symmetry": "A2", "relative_intensity": null, "raman_active": true, "kinetic_energy": "Ga 64%, O 19%, Ca 17%"}, {"frequency_cm-1": 150, "symmetry": "A1 (∥ c)", "relative_intensity": 17, "raman_active": true, "kinetic_energy": "Ca 86%"}, {"frequency_cm-1": 171, "symmetry": "B1 (∥ a)", "relative_intensity": 38, "raman_active": true, "kinetic_energy": "Ca 61%, O 31%"}, {"frequency_cm-1": 180, "symmetry": "B2 (∥ b)", "relative_intensity": 0, "raman_active": true, "kinetic_energy": "Ca 38%, Ga 34%, O 28%"}, {"frequency_cm-1": 189, "symmetry": "A1 (∥ c)", "relative_intensity": 1, "raman_active": true, "kinetic_energy": "O 55%, Ga 40%"}, {"frequency_cm-1": 192, "symmetry": "A2", "relative_intensity": null, "raman_active": true, "kinetic_energy": "O 45%, Ca 28%, Ga 27%"}, {"frequency_cm-1": 196, "symmetry": "B2 (∥ b)", "relative_intensity": 34, "raman_active": true, "kinetic_energy": "Ca 53%, O 28%, Ga 19%"}, {"frequency_cm-1": 199, "symmetry": "B1 (∥ a)", "relative_intensity": 8, "raman_active": true, "kinetic_energy": "Ga 58%, O 34%"}, {"frequency_cm-1": 199, "symmetry": "A1 (∥ c)", "relative_intensity": 13, "raman_active": true, "kinetic_energy": "Ca 61%, Ga 29%"}, {"frequency_cm-1": 234, "symmetry": "A1 (∥ c)", "relative_intensity": 12, "raman_active": true, "kinetic_energy": "O 43%, Ga 41%, Ca 17%"}, {"frequency_cm-1": 245, "symmetry": "A2", "relative_intensity": null, "raman_active": true, "kinetic_energy": "Ga 76%, O 24%"}, {"frequency_cm-1": 265, "symmetry": "B1 (∥ a)", "relative_intensity": 65, "raman_active": true, "kinetic_energy": "O 66%, Ga 32%"}, {"frequency_cm-1": 275, "symmetry": "A2", "relative_intensity": null, "raman_active": true, "kinetic_energy": "Ca 53%, O 42%"}, {"frequency_cm-1": 280, "symmetry": "A1 (∥ c)", "relative_intensity": 0, "raman_active": true, "kinetic_energy": "O 63%, Ga 35%"}, {"frequency_cm-1": 283, "symmetry": "B2 (∥ b)", "relative_intensity": 3, "raman_active": true, "kinetic_energy": "Ga 58%, Ca 22%, O 20%"}, {"frequency_cm-1": 288, "symmetry": "A1 (∥ c)", "relative_intensity": 1, "raman_active": true, "kinetic_energy": "O 60%, Ga 28%"}, {"frequency_cm-1": 290, "symmetry": "B1 (∥ a)", "relative_intensity": 0, "raman_active": true, "kinetic_energy": "Ga 76%, O 18%"}, {"frequency_cm-1": 294, "symmetry": "B2 (∥ b)", "relative_intensity": 53, "raman_active": true, "kinetic_energy": "O 66%, Ga 30%"}, {"frequency_cm-1": 340, "symmetry": "B2 (∥ b)", "relative_intensity": 6, "raman_active": true, "kinetic_energy": "O 89%"}, {"frequency_cm-1": 438, "symmetry": "A1 (∥ c)", "relative_intensity": 41, "raman_active": true, "kinetic_energy": "O 77%, Ga 23%"}, {"frequency_cm-1": 459, "symmetry": "B2 (∥ b)", "relative_intensity": 18, "raman_active": true, "kinetic_energy": "O 65%, Ga 35%", "motion": "stretches Ga–O"}, {"frequency_cm-1": 460, "symmetry": "A2", "relative_intensity": null, "raman_active": true, "kinetic_energy": "O 79%, Ga 21%", "motion": "stretches Ga–O"}, {"frequency_cm-1": 466, "symmetry": "A1 (∥ c)", "relative_intensity": 58, "raman_active": true, "kinetic_energy": "O 75%, Ga 25%", "motion": "stretches Ga–O"}, {"frequency_cm-1": 542, "symmetry": "A2", "relative_intensity": null, "raman_active": true, "kinetic_energy": "O 89%", "motion": "stretches Ga–O"}, {"frequency_cm-1": 557, "symmetry": "B1 (∥ a)", "relative_intensity": 89, "raman_active": true, "kinetic_energy": "O 79%, Ga 20%", "motion": "stretches Ga–O"}, {"frequency_cm-1": 574, "symmetry": "A1 (∥ c)", "relative_intensity": 54, "raman_active": true, "kinetic_energy": "O 93%", "motion": "stretches Ga–O"}, {"frequency_cm-1": 606, "symmetry": "B2 (∥ b)", "relative_intensity": 100, "raman_active": true, "kinetic_energy": "O 82%, Ga 17%", "motion": "stretches Ga–O"}, {"frequency_cm-1": 658, "symmetry": "B1 (∥ a)", "relative_intensity": 45, "raman_active": true, "kinetic_energy": "O 93%", "motion": "stretches Ga–O"}, {"frequency_cm-1": 666, "symmetry": "A2", "relative_intensity": null, "raman_active": true, "kinetic_energy": "O 86%", "motion": "stretches Ga–O"}, {"frequency_cm-1": 678, "symmetry": "A1 (∥ c)", "relative_intensity": 98, "raman_active": true, "kinetic_energy": "O 88%", "motion": "stretches Ga–O"}, {"frequency_cm-1": 679, "symmetry": "B2 (∥ b)", "relative_intensity": 34, "raman_active": true, "kinetic_energy": "O 93%", "motion": "stretches Ga–O"}, {"frequency_cm-1": 686, "symmetry": "B1 (∥ a)", "relative_intensity": 35, "raman_active": true, "kinetic_energy": "O 90%", "motion": "stretches Ga–O"}, {"frequency_cm-1": 742, "symmetry": "B2 (∥ b)", "relative_intensity": 20, "raman_active": true, "kinetic_energy": "O 95%", "motion": "stretches Ga–O"}, {"frequency_cm-1": 759, "symmetry": "B1 (∥ a)", "relative_intensity": 5, "raman_active": true, "kinetic_energy": "O 98%", "motion": "stretches Ga–O"}, {"frequency_cm-1": 772, "symmetry": "A2", "relative_intensity": null, "raman_active": true, "kinetic_energy": "O 91%", "motion": "stretches Ga–O"}]}}, "structure": {"cell": {"a": 8.401, "b": 8.631, "c": 5.279}, "sites": [["Ca", "4b", 0.25, 0.0184, 0], ["Ga", "8c", 0.0525, 0.1807, 0.4501], ["O", "4a", 0, 0, 0.2836], ["O", "4b", 0.25, 0.2362, 0.323], ["O", "8c", 0.0662, 0.1675, 0.7941]], "relaxed_in": "r²SCAN", "starting_structure": "a calculated one from the Open Quantum Materials Database"}, "ground_state": {"method": "r²SCAN", "program": "dft", "energy_above_hull_meV_per_atom": 53, "magnetic_order": "none"}, "notes_on_the_results": {"notes": ["The second strongest line, at 678 cm⁻¹, is 98% as strong as the strongest, so a small error could make them change places. No line or strength counts as a value, since the structure is unstable.", "The Born charges, as means over directions and each element's atoms, are 2.45 for Ca, 2.65 for Ga and −1.94 for O. A line's dipole needn't follow from the mean Born charges, since their principal values run from −2.69 to −1.32 for O.", "An imaginary frequency means that in r²SCAN the crystal would distort along that vibration. Moving the atoms along the vibration at 52i cm⁻¹ would lower the space group to Cc.", "The remaining notes are on the crystal's structure and ground state.", "The crystal lies 53 meV per atom above another structure of this formula, a measured one (COD 2002270) in space group Pna2_1."]}, "run_times": {"this_property": ["r²SCAN DFPT Γ-point phonons, permittivity and Born charges with their ground state (14 atoms, 48 k-points, further k-points of its own for the field's response): 37 s on 16 vCPUs (Intel Xeon)."]}}